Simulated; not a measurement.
{"formula": "Ag2CuMnF8", "space_group": "I-4m2", "property": "relaxed structure and formation energy", "method": {"name": "r²SCAN+U (U = 1.7 eV on Mn)", "program": "dft", "known_error": "On oxides and halides with a U in our tests, it missed measured formation enthalpies by 0.03 eV per atom and volumes by 1% on average. Its competing phases and elements may have used any of our builds. Put on one zero, their energies agreed within 0.13 meV per atom in nine of ten, but about one magnetic run in fifty ended in another state."}, "notes": ["A learned potential took the relaxation's first steps, and DFT finished it. No distortion of lower symmetry was looked for, except any that an order of spins or orbitals brings, so the crystal may be unstable against one.", "The hull is built from a list of measured and predicted phases of these elements, in the same method. Most of those were relaxed by a learned potential and then loosely by DFT, which in a few left the potential's cell as it was.", "The energies of the metals with a U, and of O₂, F₂ and Cl₂, each have a shift that is fitted to measured formation enthalpies.", "In our tests on fluorides of Cr and Co, the method favoured the metal's higher valence by about 0.2 eV per metal atom, which bears on the energy above the hull.", "A label such as Ag1 counts that element's sites, in the structure's order.", "The formation energy is relative to fcc Ag, fcc Cu, Mn's fitted energy and F₂'s fitted energy.", "Our list of phases has no other structure of this formula, so none was compared.", "r²SCAN+U can choose the wrong magnetic order, or give one to a crystal that really has none."], "caution": "Some of these results are doubtful; see the notes after them.", "values": {"formation_energy_eV_per_atom": -1.834, "energy_above_hull_meV_per_atom": 129, "band_gap_eV": 0.0, "states_at_fermi_level_per_eV_per_atom": 0.24, "unenhanced_sommerfeld_coefficient_mJ_per_K2_per_mol_of_atoms": 0.58, "density_g_per_cm3": 5.05, "volume_Å3_per_atom": 13.31, "magnetic_order": "ferromagnetic", "kind_of_order_is_decided_in_this_method": false, "net_moment_μB_per_formula_unit": 4.0, "dimensions_of_bonding": 3, "is_polar": false, "nearest_neighbours_Å": {"Cu–F": 1.8, "Mn–F": 1.83, "Ag–F": 2.27}, "neighbours": {"Ag1": "4 F at 2.27 Å [AgF₄, with angles of 68 and 134°]", "Ag2": "4 F at 2.30 Å [AgF₄, with angles of 68 and 133°]", "Cu": "4 F at 1.80 Å [CuF₄ square]", "Mn": "4 F at 1.83 Å [MnF₄ square]", "F1": "1 Mn at 1.83 Å and 1 Ag at 2.27 Å (Mn–F–Ag 131°)", "F2": "1 Cu at 1.80 Å and 1 Ag at 2.30 Å (Cu–F–Ag 130°)"}, "shortest_distances_of_other_pairs_Å": {"Ag–Ag": 3.73, "Ag–Cu": 3.73, "Ag–Mn": 3.73, "Cu–Mn": 3.73}, "lowest_mixture_of_other_formulas": [{"formula": "Ag2MnF6", "space_group": "P4_2/mnm", "share_of_atoms": 0.75, "formation_energy_eV_per_atom": -2.002, "structure_is_from": "OQMD"}, {"formula": "CuF2", "space_group": "P2_1/c", "share_of_atoms": 0.25, "formation_energy_eV_per_atom": -1.847, "structure_is_from": "the Materials Project"}], "energy_above_that_mixture_meV_per_atom": 129}, "structure": {"cell": {"a": 6.148, "c": 8.45}, "sites": [["Ag", "2a", 0, 0, 0], ["Ag", "2c", 0, 0.5, 0.25], ["Cu", "2b", 0, 0, 0.5], ["Mn", "2d", 0, 0.5, 0.75], ["F", "8i", 0.2052, 0, 0.223], ["F", "8i", 0.2912, 0, 0.5243]], "relaxed_in": "r²SCAN+U (U = 1.7 eV on Mn)", "before_relaxation": {"source": "a calculated one from the Alexandria database", "space_group": "I-4m2", "cell": {"a": 6.328, "c": 8.521}, "sites": [["Ag", "2a", 0, 0, 0], ["Ag", "2c", 0, 0.5, 0.25], ["Cu", "2b", 0, 0, 0.5], ["Mn", "2d", 0, 0.5, 0.75], ["F", "8i", 0.2083, 0, 0.2186], ["F", "8i", 0.2896, 0, 0.5269]]}}, "notes_on_the_results": {"notes": ["The states at the Fermi level are averaged over about 0.1 eV. Its bands overlap so little that this average may be what gives it most of them, so they and the Sommerfeld coefficient are only rough.", "Another state ties with parallel spins, which are shown by convention.", "Through its 4 F, Ag1 shares corners with 4 Mn. Through its 4 F, Ag2 shares corners with 4 Cu. Through its 4 F, Cu shares corners with 4 Ag. Through its 4 F, Mn shares corners with 4 Ag.", "The magnetic order is undecided, since the lowest states are too close to rank with confidence.", "The Mn ions lie on a symmetry axis and, by a rough count from the net moment, may have their d level partly filled. Uniform strains that split it led to no clearly lower state, but no run started from a Jahn–Teller distortion that alternates from ion to ion. So r²SCAN+U could have missed a gap that needs such a distortion, or an order of the orbitals or charges.", "Occupations of the d shells' natural orbitals, out of 1 for each spin, with U = 1.7 eV on Mn: Mn, majority 0.99 × 3, 0.97, 0.39 and minority 0.23, 0.10, 0.07 × 3.", "The electrons with a U may settle in several states, and this is the lowest that a search found in this cell.", "It has no gap, as the valence and conduction bands overlap, by at least 0.04 eV.", "The crystal comes out as a metal with its U, which suits insulators: a U favours moments, and an order of charges or orbitals that would open a gap can be missed."]}, "run_times": {"relaxation_and_ground_state": ["The learned potential PET-OMat, first guess at the structure, which DFT may not use (12 atoms): 13 s on 4 vCPUs (AMD EPYC).", "r²SCAN+U single point, 17 runs (12 atoms, spin-polarised): from 8 s (3×3×3 k-mesh, light settings) to 71 s (192 k-points, light settings) on 4 vCPUs (AMD EPYC), summing to 8.1 min.", "r²SCAN+U single point, 4 runs (spin-polarised): from 18 s (12 atoms, 8×8×8 k-mesh) to 58 s (24 atoms, 256 k-points) on 16 vCPUs (AMD EPYC), summing to 2.0 min.", "r²SCAN+U search for the lowest filling of the orbitals, 2 runs (12 atoms, 16 k-points, spin-polarised, light settings): 11 to 60 s each on 4 vCPUs (AMD EPYC).", "r²SCAN+U relaxation (12 atoms, 6×6×6 k-mesh, spin-polarised, 7 steps): 38 s on 16 vCPUs (AMD EPYC).", "r²SCAN+U single point with band energies, 4 runs (12 atoms, 8×8×8 k-mesh, spin-polarised): from 19 s (bands at 30 k-points) to 60 s (bands at 426 k-points) on 16 vCPUs (AMD EPYC), summing to 2.1 min.", "Together these used 1.9 vCPU-hours."]}}